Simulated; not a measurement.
{"material": "amorphous SiO₂/largely crystalline HfO₂ with an oxide layer of 50% Dy and 50% Mg", "family": "dipole layers between amorphous silica and largely crystalline hafnia", "design": {"dopant": "Mg", "codopant": "Dy", "share": 50}, "added_cations_1e14_per_cm2": {"Dy": 3.63, "Mg": 3.63}, "method": "Learned potentials made this structure. NEP89 quenched the two films, and PET-MAD relaxed them, and then, with every mass set to 25 u, melted the middle of the stack at 5000 K, held it at 3200 K for 4.5 ps, cooled it to 1400 K in 9 ps and then to 100 K, and relaxed it. r²SCAN in our DFT code at 500 eV (PAW, Γ point, dipole correction) then relaxed it for up to 12 steps, towards 0.12 eV/Å. Atoms tagged 0 stayed where the potentials put them, and those tagged 2 moved as one body. The undoped stacks' and crystalline oxides' values were calculated beforehand in our DFT code, with the same PAW files. A threshold shift is the vacuum step of a blank, which is the same stack with a layer of HfO₂, less this stack's. The learned potential is poor for open 4f shells, so it melted Y in place of Dy, and only the DFT relaxation tells the two apart. There Dy is trivalent, with its 4f electrons held in the core, so their levels are left out of the gap.", "check_against_measurements": "This method missed its check: for six elements, differences between mean shifts were 0.32 V off, where 0.25 was allowed and predicting no change gives 0.44. That supports a large change's direction, and not its size. The other quantities are unchecked. Measured with Dy alone, in other stacks: about −0.25 V from a 1 nm cap, of which an unknown share reached the interface (Van Elshocht et al., Journal of Vacuum Science and Technology B 27, 209, 2009).", "limits": "There is no silicon channel, gate metal or fixed charge, and the layer was put at the interface by hand. The potentials have no explicit long-range electrostatics. PET-MAD's energies favour large dipoles more than r²SCAN's do, so it probably exaggerates differences between layers. The slab's free faces can set its gap. The melt's height is fixed by an assumed volume for each oxide, which the added thickness mostly repeats.", "note": "This is one small glass. Its step scatters from glass to glass by 0.6 to 1.2 V, depending on the layer, so only the mean of many is a prediction. A state's shares are as our DFT code divides it among the atoms, and another division would give other shares.", "caution": "Some of these results are doubtful; see the notes after them.", "zero_of_the_shifts": "The blank only adds HfO₂ to HfO₂, which should shift nothing, yet its vacuum step lies 0.26 ± 0.05 V from that of the stack with no layer, for an unknown cause. So the zero of these shifts is unsure by about that much, and those from the blank were mostly more negative than the measured ones.", "threshold_shift_of_all_cells_V": {"mean": -0.388, "standard_error": 0.078, "cells": 128, "mean_from_the_stack_with_no_layer": -0.124}, "r2SCAN": {"vacuum_step_hafnia_less_silica_eV": -1.08, "slab_gap_eV": 3.605, "highest_filled_state_shares": {"Si": 0.03, "O": 0.95, "Hf": 0.01, "Mg": 0.0, "Dy": 0.02}, "lowest_empty_state_shares": {"Si": 0.0, "O": 0.47, "Hf": 0.53, "Mg": 0.0, "Dy": 0.0}, "threshold_shift_V": -0.08, "largest_force_left_eV_per_angstrom": 0.092, "dopants": {"Dy": {"effective_coordination_number": 5.51, "oxygen_bond_angstrom": 2.276, "share_of_its_oxygens_on_Si": 0.44, "share_of_its_oxygens_on_Hf": 0.61}, "Mg": {"effective_coordination_number": 4.43, "oxygen_bond_angstrom": 2.066, "share_of_its_oxygens_on_Si": 0.33, "share_of_its_oxygens_on_Hf": 0.67}}, "Si_O_Si_bridges": 44, "oxygens_on_one_Si": 9, "O_O_bonds": 0}, "structure_from_the_learned_potentials": {"cell_angstrom": [10.5, 10.5, 29.0], "elements": "Si Si O O Si O Si O Si Si O O O O O O Si O O Si O O Si O O O O O Si O O O O Si O O Si Si O O Si O Si Si O O Si Si O O O O O O Si O O O O O O O Si O O Si O Si Si O O Si O O O O O O Hf O Hf O O O Hf O O O O O O O Hf O O Hf O O O Hf O Hf Hf Hf Hf O Hf O Hf Hf O Hf O O O O O Hf O O Hf Hf O O Hf Hf O O O O O O O O O Hf Hf O O O Hf O Hf Hf Mg Mg Mg O O Dy O O O Dy Dy Mg O O O O O Dy", "tags": "010100001110000111011110010011111110011000011100010101100011100111101110222111122111211111221222111121221221211221212112212121111211122211211112111111111111111111", "positions_angstrom": [[4.026, 0.804, 6.191], [6.589, 2.003, 12.41], [7.85, 9.579, 5.345], [7.954, 6.387, 9.914], [6.425, 9.243, 6.103], [7.815, 1.216, 8.559], [9.622, 6.257, 6.02], [5.628, 2.714, 8.839], [4.716, 8.178, 11.76], [2.662, 2.674, 10.641], [7.115, 1.828, 10.875], [0.784, 2.546, 5.5], [5.471, 4.987, 5.552], [0.204, 5.222, 5.32], [9.85, 6.064, 7.639], [3.771, 6.964, 11.013], [7.137, 2.403, 9.373], [2.022, 9.911, 9.565], [6.724, 6.075, 7.612], [7.136, 5.365, 9.017], [10.432, 4.601, 9.94], [3.521, 4.014, 10.223], [0.477, 4.459, 11.505], [9.876, 7.841, 5.674], [8.093, 5.905, 5.511], [4.306, 9.705, 11.561], [2.8, 4.302, 5.44], [1.184, 4.244, 7.513], [7.525, 7.04, 11.347], [2.258, 2.76, 15.581], [1.615, 6.342, 9.195], [2.141, 2.018, 9.269], [9.331, 10.067, 19.211], [4.701, 4.015, 9.113], [5.684, 5.132, 9.795], [3.598, 0.368, 7.725], [8.024, 10.09, 8.469], [2.139, 6.764, 10.7], [6.185, 7.953, 11.131], [4.524, 2.376, 6.035], [1.084, 0.961, 5.804], [5.212, 10.276, 5.719], [9.383, 9.387, 5.915], [8.918, 9.499, 11.431], [9.977, 4.484, 12.773], [3.816, 1.8, 11.306], [1.238, 4.073, 5.901], [2.177, 0.593, 8.513], [4.113, 4.438, 7.692], [5.519, 0.901, 13.0], [6.049, 7.687, 5.704], [1.611, 5.634, 11.744], [2.629, 0.649, 5.323], [8.117, 9.607, 9.994], [1.894, 1.428, 14.62], [6.734, 9.429, 7.705], [9.28, 9.691, 7.52], [1.032, 0.646, 7.391], [7.826, 3.873, 9.021], [1.402, 3.103, 11.541], [1.532, 8.121, 11.305], [10.432, 10.447, 5.222], [4.257, 4.004, 6.135], [8.467, 10.191, 12.777], [7.061, 5.935, 12.407], [1.431, 9.716, 11.068], [10.377, 10.071, 11.034], [0.467, 5.274, 8.533], [3.817, 0.581, 12.396], [8.828, 7.888, 11.762], [2.152, 0.098, 12.194], [6.55, 6.152, 6.018], [5.443, 9.799, 22.966], [7.909, 8.38, 21.624], [2.894, 9.922, 23.079], [1.224, 4.542, 17.269], [7.455, 10.053, 15.617], [1.306, 9.982, 19.465], [5.261, 4.952, 15.682], [10.417, 9.95, 23.122], [9.745, 1.376, 22.769], [4.39, 5.104, 13.918], [0.118, 8.147, 21.011], [1.777, 8.348, 17.351], [9.512, 4.713, 22.636], [1.71, 6.081, 15.204], [1.661, 1.161, 17.653], [1.409, 3.032, 19.355], [8.923, 5.161, 17.848], [0.163, 4.805, 20.98], [3.005, 6.58, 23.007], [7.933, 4.528, 21.452], [2.685, 2.922, 17.64], [0.509, 3.039, 22.916], [8.378, 6.405, 23.097], [6.665, 9.984, 21.396], [9.329, 2.868, 18.765], [9.056, 3.592, 15.563], [3.922, 6.682, 18.786], [2.451, 6.388, 17.056], [5.473, 1.324, 21.16], [5.229, 8.237, 18.911], [4.148, 8.262, 22.518], [1.838, 3.035, 21.39], [5.189, 1.207, 18.854], [2.661, 8.289, 21.103], [1.55, 9.986, 21.473], [4.249, 3.026, 19.192], [4.2, 1.076, 22.77], [10.488, 1.157, 18.785], [6.877, 1.604, 17.904], [9.57, 8.055, 22.674], [0.318, 6.465, 22.978], [5.345, 8.349, 20.916], [2.739, 4.827, 21.163], [9.381, 0.871, 16.98], [5.726, 1.766, 23.778], [5.019, 4.977, 19.029], [1.647, 0.002, 15.322], [8.596, 2.985, 23.478], [6.874, 6.354, 21.58], [10.488, 4.614, 18.883], [7.984, 0.895, 22.048], [0.151, 1.284, 21.047], [4.268, 4.963, 22.672], [7.96, 9.968, 17.611], [0.489, 1.959, 14.035], [4.63, 7.836, 13.335], [1.003, 6.496, 19.142], [3.424, 3.04, 22.841], [6.56, 10.022, 19.356], [9.099, 8.153, 17.626], [5.377, 4.896, 21.023], [5.497, 6.792, 22.954], [2.678, 1.171, 21.249], [1.632, 6.49, 21.409], [7.951, 3.301, 17.223], [4.1, 9.918, 18.633], [5.956, 4.318, 23.458], [4.151, 1.533, 17.085], [2.857, 10.101, 16.897], [4.122, 6.96, 16.009], [0.203, 8.408, 18.807], [6.786, 2.833, 22.538], [5.091, 1.338, 15.165], [5.165, 5.139, 12.072], [3.271, 6.679, 14.181], [6.854, 6.142, 15.478], [6.476, 8.29, 17.369], [5.914, 8.402, 15.197], [6.417, 4.59, 17.71], [3.37, 1.31, 13.875], [4.43, 9.888, 15.691], [0.606, 4.13, 14.943], [7.796, 4.32, 13.761], [7.675, 6.619, 17.518], [3.808, 4.66, 17.204], [7.859, 2.136, 13.424], [6.065, 3.517, 12.464], [6.58, 6.575, 19.483], [6.25, 3.2, 15.472], [9.082, 0.755, 14.54]]}, "structure_after_r2SCAN": {"cell_angstrom": [10.5, 10.5, 29.0], "elements": "Si Si O O Si O Si O Si Si O O O O O O Si O O Si O O Si O O O O O Si O O O O Si O O Si Si O O Si O Si Si O O Si Si O O O O O O Si O O O O O O O Si O O Si O Si Si O O Si O O O O O O Hf O Hf O O O Hf O O O O O O O Hf O O Hf O O O Hf O Hf Hf Hf Hf O Hf O Hf Hf O Hf O O O O O Hf O O Hf Hf O O Hf Hf O O O O O O O O O Hf Hf O O O Hf O Hf Hf Mg Mg Mg O O Dy O O O Dy Dy Mg O O O O O Dy", "tags": "010100001110000111011110010011111110011000011100010101100011100111101110222111122111211111221222111121221221211221212112212121111211122211211112111111111111111111", "positions_angstrom": [[4.026, 0.804, 6.191], [6.554, 1.942, 12.359], [7.85, 9.579, 5.345], [7.988, 6.363, 9.881], [6.425, 9.243, 6.103], [7.815, 1.216, 8.559], [9.622, 6.257, 6.02], [5.628, 2.714, 8.839], [4.667, 8.114, 11.602], [2.679, 2.672, 10.626], [7.101, 1.773, 10.839], [0.784, 2.546, 5.5], [5.471, 4.987, 5.552], [0.204, 5.222, 5.32], [9.85, 6.064, 7.639], [3.73, 7.007, 10.745], [7.133, 2.397, 9.363], [1.936, 9.907, 9.545], [6.724, 6.075, 7.612], [7.15, 5.35, 8.997], [10.449, 4.578, 9.923], [3.549, 4.014, 10.232], [0.494, 4.458, 11.477], [9.876, 7.841, 5.674], [8.093, 5.905, 5.511], [4.287, 9.657, 11.499], [2.8, 4.302, 5.44], [1.184, 4.244, 7.513], [7.501, 7.003, 11.298], [2.057, 2.57, 15.403], [1.575, 6.37, 9.133], [2.145, 2.029, 9.255], [9.077, 9.838, 19.009], [4.711, 4.016, 9.102], [5.699, 5.127, 9.779], [3.598, 0.368, 7.725], [8.024, 10.09, 8.469], [2.104, 6.789, 10.617], [6.171, 7.921, 11.048], [4.524, 2.376, 6.035], [1.084, 0.961, 5.804], [5.212, 10.276, 5.719], [9.383, 9.387, 5.915], [8.848, 9.445, 11.425], [9.948, 4.467, 12.703], [3.819, 1.756, 11.247], [1.238, 4.073, 5.901], [2.177, 0.593, 8.513], [4.113, 4.438, 7.692], [5.482, 0.839, 12.929], [6.049, 7.687, 5.704], [1.625, 5.653, 11.691], [2.629, 0.649, 5.323], [8.116, 9.56, 9.968], [1.769, 1.265, 14.38], [6.734, 9.429, 7.705], [9.28, 9.691, 7.52], [1.032, 0.646, 7.391], [7.834, 3.858, 9.011], [1.443, 3.121, 11.55], [1.484, 8.108, 11.287], [10.432, 10.447, 5.222], [4.257, 4.004, 6.135], [8.255, 10.091, 12.733], [7.003, 5.892, 12.33], [1.362, 9.699, 11.05], [10.314, 10.062, 11.132], [0.467, 5.274, 8.533], [3.812, 0.53, 12.325], [8.809, 7.832, 11.742], [2.135, 0.08, 12.135], [6.55, 6.152, 6.018], [5.156, 9.565, 22.735], [7.622, 8.146, 21.393], [2.606, 9.688, 22.848], [1.017, 4.346, 17.063], [7.137, 9.975, 15.457], [1.046, 9.746, 19.241], [5.037, 4.757, 15.468], [10.129, 9.716, 22.891], [9.458, 1.142, 22.538], [4.187, 4.907, 13.709], [-0.177, 7.901, 20.775], [1.543, 8.139, 17.11], [9.225, 4.479, 22.406], [1.518, 5.898, 14.987], [1.445, 0.932, 17.438], [1.153, 2.8, 19.126], [8.67, 4.972, 17.678], [-0.127, 4.576, 20.744], [2.717, 6.346, 22.776], [7.646, 4.294, 21.222], [2.456, 2.699, 17.433], [0.221, 2.805, 22.685], [8.091, 6.171, 22.866], [6.377, 9.75, 21.165], [9.104, 2.639, 18.505], [8.919, 3.39, 15.45], [3.666, 6.479, 18.551], [2.233, 6.183, 16.827], [5.185, 1.09, 20.93], [4.974, 8.026, 18.674], [3.861, 8.028, 22.287], [1.551, 2.801, 21.159], [4.949, 0.99, 18.636], [2.374, 8.055, 20.872], [1.262, 9.752, 21.242], [4.0, 2.809, 18.975], [3.913, 0.842, 22.539], [10.251, 0.925, 18.556], [6.649, 1.438, 17.744], [9.283, 7.821, 22.443], [0.03, 6.231, 22.747], [5.038, 8.148, 20.679], [2.451, 4.593, 20.932], [9.202, 0.571, 16.778], [5.438, 1.532, 23.547], [4.744, 4.771, 18.807], [1.482, -0.167, 15.06], [8.308, 2.751, 23.247], [6.587, 6.12, 21.349], [10.247, 4.387, 18.654], [7.696, 0.661, 21.818], [-0.133, 1.062, 20.82], [3.98, 4.729, 22.441], [7.725, 9.727, 17.413], [0.358, 1.805, 13.803], [4.498, 7.62, 13.129], [0.758, 6.276, 18.92], [3.137, 2.806, 22.61], [6.306, 9.795, 19.118], [8.87, 7.934, 17.373], [5.098, 4.657, 20.795], [5.209, 6.558, 22.723], [2.391, 0.937, 21.018], [1.344, 6.256, 21.178], [7.679, 3.145, 17.028], [3.853, 9.702, 18.406], [5.669, 4.084, 23.227], [3.938, 1.308, 16.87], [2.629, 9.884, 16.659], [3.94, 6.734, 15.792], [-0.036, 8.176, 18.567], [6.498, 2.599, 22.308], [5.052, 1.093, 15.078], [5.116, 5.058, 11.958], [3.055, 6.48, 13.924], [6.68, 5.892, 15.26], [6.256, 8.057, 17.15], [5.721, 8.207, 14.997], [6.167, 4.446, 17.522], [3.329, 1.212, 13.804], [4.221, 9.642, 15.491], [0.442, 3.939, 14.782], [7.718, 4.276, 13.682], [7.433, 6.406, 17.302], [3.581, 4.439, 16.977], [7.819, 2.086, 13.359], [6.042, 3.465, 12.391], [6.303, 6.382, 19.281], [6.107, 3.019, 15.351], [8.969, 0.652, 14.453]]}, "notes_on_the_results": {"known_limit": "Where our DFT code holds a lanthanide's 4f shell in the core, it uses pslibrary's PAW files with an added f projector. That projector was set by agreement with VASP, so a repeat in VASP isn't wholly independent. "}, "run_times": ["melt and quench of 2 cells with the learned potential PET-MAD, 64 runs (162 atoms): 2,444 to 7,464 s each on 4 vCPUs (AMD EPYC, Intel Xeon).", "r²SCAN relaxation in our DFT code, 128 runs (162 atoms): 111 to 1,557 s each on 16 vCPUs (AMD EPYC, Intel Xeon).", "HSE06 single point in our DFT code, 4 runs (162 atoms): 434 to 1,188 s each on 16 vCPUs (AMD EPYC, Intel Xeon)."]}